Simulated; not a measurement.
{"material": "amorphous SiO₂/largely crystalline HfO₂ with an oxide layer of 50% Ce and 50% Gd", "family": "dipole layers between amorphous silica and largely crystalline hafnia", "design": {"dopant": "Ce", "codopant": "Gd", "share": 50}, "added_cations_1e14_per_cm2": {"Ce": 3.63, "Gd": 3.63}, "method": "Learned potentials made this structure. NEP89 quenched the two films, and PET-MAD relaxed them, and then, with every mass set to 25 u, melted the middle of the stack at 5000 K, held it at 3200 K for 4.5 ps, cooled it to 1400 K in 9 ps and then to 100 K, and relaxed it. r²SCAN in VASP at 420 eV (PAW, Γ point, dipole correction) then relaxed it for up to 12 steps, towards 0.12 eV/Å. Atoms tagged 0 stayed where the potentials put them, and those tagged 2 moved as one body. A threshold shift is the vacuum step of a blank, which is the same stack with a layer of HfO₂, less this stack's. The learned potential is poor for open 4f shells, so it melted Y in place of Gd, and only the DFT relaxation tells the two apart. There Gd is trivalent, with its 4f electrons held in the core, so their levels are left out of the gap. Our DFT code has no PAW file of Eu, Gd or Yb with 4f in the core, so VASP calculated these cells. The undoped ones are our DFT code's.", "check_against_measurements": "This method missed its check: for six elements, differences between mean shifts were 0.32 V off, where 0.25 was allowed and predicting no change gives 0.44. That supports a large change's direction, and not its size. The other quantities are unchecked. No measured shift was compared for Ce. Measured with Gd alone, in other stacks: about −0.35 V from a cap of unknown dose, though +0.11 V without the gate's silicon overlayer (Caraveo-Frescas et al., Applied Physics Letters, 2012).", "limits": "There is no silicon channel, gate metal or fixed charge, and the layer was put at the interface by hand. The potentials have no explicit long-range electrostatics. PET-MAD's energies favour large dipoles more than r²SCAN's do, so it probably exaggerates differences between layers. The slab's free faces can set its gap. The melt's height is fixed by an assumed volume for each oxide, which the added thickness mostly repeats.", "note": "This is one small glass. Its step scatters from glass to glass by 0.6 to 1.2 V, depending on the layer, so only the mean of many is a prediction. A state's shares are of its weight inside VASP's PAW spheres, and another division would give other shares.", "zero_of_the_shifts": "The blank only adds HfO₂ to HfO₂, which should shift nothing, yet its vacuum step lies 0.26 ± 0.05 V from that of the stack with no layer, for an unknown cause. So the zero of these shifts is unsure by about that much, and those from the blank were mostly more negative than the measured ones.", "threshold_shift_of_all_cells_V": {"mean": -0.372, "standard_error": 0.061, "cells": 125, "mean_from_the_stack_with_no_layer": -0.116}, "r2SCAN": {"vacuum_step_hafnia_less_silica_eV": -1.456, "slab_gap_eV": 1.766, "highest_filled_state_shares": {"Si": 0.0, "O": 0.94, "Hf": 0.06, "Gd": 0.0, "Ce": 0.0}, "lowest_empty_state_shares": {"Si": 0.0, "O": 0.01, "Hf": 0.0, "Gd": 0.0, "Ce": 0.99}, "threshold_shift_V": -0.327, "largest_force_left_eV_per_angstrom": 0.135, "dopants": {"Ce": {"effective_coordination_number": 4.44, "oxygen_bond_angstrom": 2.204, "share_of_its_oxygens_on_Si": 0.38, "share_of_its_oxygens_on_Hf": 0.62}, "Gd": {"effective_coordination_number": 5.29, "oxygen_bond_angstrom": 2.279, "share_of_its_oxygens_on_Si": 0.43, "share_of_its_oxygens_on_Hf": 0.57}}, "Si_O_Si_bridges": 40, "oxygens_on_one_Si": 16, "O_O_bonds": 0}, "structure_from_the_learned_potentials": {"cell_angstrom": [10.5, 10.5, 30.0], "elements": "Si Si Si O O Si O Si O O O O O Si O Si O Si O O O Si O O Si O O O O O Si Si Si O Si Si O Si O O O O Si O Si O O O O O Si Si O O O Si Si O O O Si O O Si O O O O O O O O O O Hf O Hf Hf Hf O O Hf O O O O O O Hf Hf O Hf Hf O O Hf Hf O O Hf Hf Hf O O O Hf O Hf O Hf Hf O O O O O Hf O O Hf O O O O O O O O O O Hf O O O O O Hf O O Hf O O O Hf O O Gd O O Gd O Ce O Ce O Gd Ce O O O O Gd Ce O O O", "tags": "0111111110000101010111011111001000110011111001111100000000010000100101112111222211211221122121221212212121112212111211221111212112112221212222211111111111111111111111", "positions_angstrom": [[6.223, 4.49, 6.769], [6.002, 4.255, 9.832], [8.421, 2.811, 10.938], [4.074, 8.811, 15.048], [1.067, 8.257, 16.074], [1.469, 5.586, 10.894], [0.993, 5.003, 9.464], [0.212, 7.196, 15.15], [0.66, 5.028, 12.179], [4.187, 0.811, 6.118], [7.568, 8.087, 6.22], [6.368, 3.982, 8.297], [7.666, 4.291, 6.021], [4.122, 9.524, 11.291], [9.73, 7.758, 7.701], [3.915, 4.033, 11.646], [4.166, 2.169, 8.312], [9.745, 9.156, 12.987], [9.373, 4.705, 7.955], [10.064, 10.482, 13.847], [2.877, 3.063, 12.415], [4.575, 4.842, 19.697], [4.89, 8.663, 6.573], [6.0, 5.648, 19.777], [6.814, 9.004, 12.096], [5.508, 5.79, 9.896], [6.711, 7.53, 11.367], [6.989, 10.126, 10.993], [3.679, 10.112, 8.412], [10.27, 10.38, 7.428], [7.47, 0.15, 9.553], [9.988, 9.17, 8.442], [6.169, 7.696, 7.029], [6.127, 0.39, 8.594], [5.77, 7.343, 10.034], [4.757, 7.42, 15.538], [9.416, 6.224, 5.671], [9.2, 7.764, 6.166], [9.8, 3.348, 10.311], [3.042, 5.285, 11.065], [5.211, 9.314, 12.576], [10.365, 9.289, 11.469], [1.204, 8.752, 10.688], [8.571, 9.499, 9.119], [10.389, 3.931, 8.968], [4.463, 8.261, 10.329], [8.075, 1.598, 9.885], [7.31, 3.998, 10.743], [1.314, 7.184, 10.837], [8.147, 8.802, 13.0], [9.216, 4.729, 6.325], [3.746, 9.859, 6.792], [6.428, 7.874, 8.652], [5.076, 3.48, 6.163], [2.205, 9.547, 6.251], [0.645, 10.102, 6.095], [0.906, 2.618, 6.426], [0.977, 9.071, 9.062], [0.717, 1.18, 5.623], [4.775, 3.371, 10.416], [3.995, 2.358, 6.692], [5.842, 6.102, 6.73], [2.51, 2.918, 6.3], [4.596, 0.791, 9.074], [4.38, 0.508, 10.661], [0.59, 2.769, 8.046], [10.373, 3.712, 5.749], [2.494, 9.415, 11.537], [10.183, 8.895, 5.4], [1.13, 5.857, 15.084], [6.856, 0.585, 13.959], [4.407, 7.352, 17.112], [9.712, 4.777, 22.778], [6.801, 3.219, 18.99], [9.653, 7.576, 20.555], [4.26, 4.53, 18.131], [0.963, 0.642, 23.071], [6.212, 8.55, 24.168], [2.708, 3.304, 24.17], [6.212, 10.024, 22.778], [9.588, 6.31, 18.925], [9.904, 1.957, 20.397], [6.211, 2.052, 22.585], [1.225, 3.362, 20.427], [4.248, 6.018, 14.922], [4.46, 2.007, 24.543], [0.961, 2.012, 24.543], [1.439, 0.406, 16.37], [6.123, 1.9, 20.425], [9.711, 3.306, 24.17], [2.713, 10.027, 22.784], [7.656, 7.605, 16.743], [6.208, 3.302, 24.169], [2.758, 9.039, 18.639], [0.962, 7.26, 24.543], [9.714, 8.555, 24.172], [5.301, 0.04, 14.906], [2.712, 2.054, 22.584], [0.403, 2.609, 15.077], [4.461, 0.64, 23.069], [4.459, 5.888, 23.063], [7.936, 0.162, 17.879], [6.214, 7.3, 22.581], [6.676, 8.078, 18.539], [7.957, 2.007, 24.541], [1.782, 2.416, 16.742], [4.583, 8.36, 20.265], [2.724, 1.988, 20.41], [7.962, 7.257, 24.536], [0.961, 5.893, 23.067], [6.454, 7.626, 20.478], [0.957, 4.454, 24.596], [8.012, 1.293, 20.933], [4.502, 3.354, 20.423], [6.358, 7.357, 15.118], [4.46, 4.448, 24.591], [0.64, 4.951, 19.329], [6.479, 9.571, 16.509], [9.717, 2.056, 22.586], [2.712, 8.552, 24.17], [1.052, 0.854, 20.943], [8.037, 6.12, 20.951], [2.052, 6.37, 18.695], [9.73, 0.793, 18.737], [7.96, 4.45, 24.592], [4.424, 0.841, 20.926], [9.714, 10.027, 22.783], [8.08, 8.765, 20.645], [7.854, 1.623, 16.616], [6.21, 4.774, 22.778], [2.564, 7.562, 20.223], [2.953, 3.546, 15.654], [4.463, 7.255, 24.536], [2.71, 7.304, 22.583], [9.722, 7.306, 22.584], [9.385, 3.736, 19.542], [7.96, 5.889, 23.065], [0.736, 8.638, 20.059], [2.708, 4.776, 22.781], [7.961, 0.638, 23.07], [4.464, 9.697, 24.595], [7.96, 9.699, 24.595], [0.964, 9.702, 24.6], [7.863, 5.026, 19.116], [5.036, 4.631, 12.611], [0.193, 7.987, 13.666], [0.683, 9.57, 17.986], [1.144, 4.103, 17.59], [2.587, 1.691, 18.476], [6.283, 5.367, 13.978], [6.249, 0.502, 18.95], [1.898, 9.934, 14.556], [3.767, 5.846, 20.7], [1.499, 3.93, 13.811], [9.174, 6.99, 15.55], [2.808, 5.584, 16.759], [4.739, 9.38, 18.211], [6.801, 3.619, 15.055], [3.429, 0.616, 14.125], [9.029, 9.034, 17.405], [7.397, 5.642, 17.305], [8.627, 1.723, 14.442], [5.944, 3.046, 16.836], [0.891, 6.201, 20.986], [8.635, 2.529, 12.478], [4.888, 1.273, 16.419]]}, "structure_after_r2SCAN": {"cell_angstrom": [10.5, 10.5, 30.0], "elements": "Si Si Si O O Si O Si O O O O O Si O Si O Si O O O Si O O Si O O O O O Si Si Si O Si Si O Si O O O O Si O Si O O O O O Si Si O O O Si Si O O O Si O O Si O O O O O O O O O O Hf O Hf Hf Hf O O Hf O O O O O O Hf Hf O Hf Hf O O Hf Hf O O Hf Hf Hf O O O Hf O Hf O Hf Hf O O O O O Hf O O Hf O O O O O O O O O O Hf O O O O O Hf O O Hf O O O Hf O O Gd O O Gd O Ce O Ce O Gd Ce O O O O Gd Ce O O O", "tags": "0111111110000101010111011111001000110011111001111100000000010000100101112111222211211221122121221212212121112212111211221111212112112221212222211111111111111111111111", "positions_angstrom": [[6.223, 4.49, 6.769], [5.986, 4.244, 9.832], [8.408, 2.808, 10.949], [3.936, 8.608, 15.005], [0.846, 8.016, 16.108], [1.496, 5.55, 10.892], [1.01, 4.981, 9.46], [-0.026, 6.984, 15.163], [0.667, 4.979, 12.162], [4.187, 0.811, 6.118], [7.568, 8.087, 6.22], [6.368, 3.982, 8.297], [7.666, 4.291, 6.021], [4.057, 9.504, 11.259], [9.73, 7.758, 7.701], [3.909, 3.962, 11.665], [4.166, 2.169, 8.312], [9.632, 9.031, 12.981], [9.373, 4.705, 7.955], [9.98, 10.351, 13.839], [2.846, 3.002, 12.416], [4.232, 4.583, 19.698], [4.89, 8.663, 6.573], [5.671, 5.358, 19.831], [6.71, 8.974, 12.104], [5.463, 5.77, 9.878], [6.617, 7.499, 11.373], [6.936, 10.071, 10.986], [3.679, 10.112, 8.412], [10.27, 10.38, 7.428], [7.454, 0.128, 9.568], [9.988, 9.17, 8.442], [6.169, 7.696, 7.029], [6.127, 0.39, 8.594], [5.72, 7.326, 10.009], [4.574, 7.209, 15.553], [9.416, 6.224, 5.671], [9.2, 7.764, 6.166], [9.781, 3.335, 10.3], [3.06, 5.227, 11.085], [5.106, 9.271, 12.563], [10.312, 9.145, 11.49], [1.174, 8.708, 10.678], [8.571, 9.499, 9.119], [10.389, 3.931, 8.968], [4.405, 8.245, 10.289], [8.056, 1.565, 9.949], [7.296, 3.995, 10.75], [1.371, 7.148, 10.825], [8.036, 8.723, 13.005], [9.216, 4.729, 6.325], [3.746, 9.859, 6.792], [6.428, 7.874, 8.652], [5.076, 3.48, 6.163], [2.205, 9.547, 6.251], [0.645, 10.102, 6.095], [0.906, 2.618, 6.426], [0.977, 9.071, 9.062], [0.717, 1.18, 5.623], [4.778, 3.331, 10.422], [3.995, 2.358, 6.692], [5.842, 6.102, 6.73], [2.51, 2.918, 6.3], [4.596, 0.791, 9.074], [4.35, 0.492, 10.654], [0.59, 2.769, 8.046], [10.373, 3.712, 5.749], [2.435, 9.412, 11.513], [10.183, 8.895, 5.4], [0.874, 5.636, 15.043], [6.694, 0.392, 14.006], [4.094, 7.187, 17.1], [9.342, 4.534, 22.779], [6.463, 2.97, 18.994], [9.306, 7.331, 20.569], [3.956, 4.325, 18.118], [0.593, 0.399, 23.072], [5.842, 8.307, 24.169], [2.338, 3.061, 24.171], [5.842, 9.781, 22.78], [9.209, 6.086, 18.913], [9.545, 1.734, 20.427], [5.841, 1.809, 22.586], [0.887, 3.122, 20.394], [4.152, 5.779, 14.949], [4.09, 1.764, 24.544], [0.592, 1.769, 24.544], [1.21, 0.191, 16.336], [5.758, 1.643, 20.428], [9.341, 3.063, 24.172], [2.343, 9.784, 22.786], [7.454, 7.328, 16.862], [5.838, 3.06, 24.171], [2.446, 8.777, 18.712], [0.592, 7.017, 24.545], [9.345, 8.312, 24.173], [5.134, -0.124, 14.953], [2.342, 1.811, 22.586], [0.18, 2.442, 15.097], [4.091, 0.397, 23.071], [4.089, 5.646, 23.065], [7.609, -0.025, 17.885], [5.845, 7.058, 22.582], [6.358, 7.733, 18.559], [7.587, 1.764, 24.543], [1.496, 2.22, 16.72], [4.255, 8.085, 20.298], [2.355, 1.735, 20.418], [7.592, 7.014, 24.538], [0.591, 5.651, 23.069], [6.114, 7.341, 20.513], [0.588, 4.211, 24.598], [7.65, 1.075, 20.944], [4.137, 3.085, 20.392], [6.201, 7.198, 15.244], [4.09, 4.206, 24.592], [0.295, 4.714, 19.319], [6.208, 9.421, 16.596], [9.348, 1.814, 22.588], [2.342, 8.31, 24.171], [0.683, 0.623, 20.953], [7.7, 5.874, 20.968], [1.691, 6.139, 18.715], [9.389, 0.601, 18.768], [7.59, 4.207, 24.594], [4.059, 0.598, 20.927], [9.344, 9.784, 22.785], [7.719, 8.494, 20.675], [7.6, 1.473, 16.661], [5.841, 4.531, 22.779], [2.207, 7.302, 20.255], [2.661, 3.347, 15.641], [4.093, 7.012, 24.538], [2.34, 7.061, 22.584], [9.352, 7.063, 22.585], [9.045, 3.514, 19.59], [7.59, 5.646, 23.067], [0.396, 8.386, 20.112], [2.338, 4.534, 22.783], [7.591, 0.396, 23.072], [4.094, 9.454, 24.596], [7.59, 9.456, 24.597], [0.594, 9.46, 24.601], [7.529, 4.77, 19.168], [5.04, 4.524, 12.636], [-0.033, 7.806, 13.702], [0.397, 9.417, 18.04], [0.839, 3.866, 17.601], [2.206, 1.405, 18.49], [6.36, 5.285, 13.946], [5.944, 0.224, 18.999], [1.734, 9.684, 14.582], [3.406, 5.584, 20.695], [1.33, 3.728, 13.76], [8.947, 6.738, 15.605], [2.514, 5.415, 16.75], [4.435, 9.123, 18.283], [6.793, 3.477, 15.006], [3.242, 0.42, 14.201], [8.724, 8.827, 17.478], [7.08, 5.308, 17.316], [8.438, 1.648, 14.468], [5.791, 2.987, 16.789], [0.515, 5.941, 20.988], [8.624, 2.531, 12.5], [4.734, 1.22, 16.37]]}, "run_times": ["melt and quench of 2 cells with the learned potential PET-MAD, 64 runs (166 atoms): 2,301 to 6,951 s each on 4 vCPUs (AMD EPYC, Intel Xeon).", "r²SCAN relaxation in VASP, 128 runs (166 atoms): 1,410 to 22,341 s each on 16 vCPUs (AMD EPYC, Intel Xeon).", "HSE06 single point in VASP, 4 runs (166 atoms): 1,555 to 2,785 s each on 16 vCPUs (AMD EPYC, Intel Xeon)."]}